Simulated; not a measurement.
{"film": "amorphous InGaZnO₄ (cooled at 270 K/ps)", "defect": "two H in an oxygen vacancy", "method": "Plane-wave PAW DFT in VASP 6.6.1, with the potentials In_d, Ga_d_GW, Zn, O and H, at 450 eV, in a periodic amorphous cell of about 72 metal atoms, made self-consistent at the one k-point (¼, ¼, ¼). Each run begins with a rough one in PBEsol, which in a charged cell gives a BRMIX warning, as it starts from neutral atoms. Every run is a single point at a structure that r²SCAN relaxed in our DFT code, in a cell that a learned potential had quenched. A defect's structure is a minimum from a search about one site. It needn't be the lowest there, nor its charge the stable one. The cell has one defect for about 100 O, and a uniform background cancels any charge. Its O are matched to the perfect film's by the least movement, which also names any vacant site, and a distance from the defect is from the nearest of that site and its H. r²SCAN and LAK are meta-GGAs, and HSE06 is a screened hybrid. A shift is a core electron's binding energy, as XPS sees it, less its element's mean in the perfect cell. An initial-state shift has no hole, and is that of the depth of r²SCAN's 1s level, for the metals too. A shift with the hole comes from the cost in total energy of taking an electron from one atom's O 1s, In 3d, Ga 2p or Zn 2p shell and out of the cell, while the valence electrons relax, without spin, and the atoms and the other core electrons are held. That cost less the 1s level's depth is set against its mean over eight O, or two atoms of that metal, drawn at random from the perfect cell, and the difference is added to the initial-state shift. A defect's cell is aligned with the perfect one on the levels of the half of the atoms that lie furthest from the defect. The atoms described are any hydroxyl's O, the nearest metal to any H on metal and, where electrons are trapped, the nearby metal or pair of metals whose spheres gain most s electrons in r²SCAN. Beside an H, those must also match the metals that hold the electrons in our DFT code. If that leaves no O or no metal, the most changed one is added, which is that within 4 Å whose 1s level the defect moves most, up or down. In, Ga and Zn count as bonded to O within 2.65, 2.35 and 2.5 Å, and to H within 2.45, 2.2 and 2.25, and H to O within 1.3.", "film's_making": "The film is modelled by 8 cubic, periodic and stoichiometric cells of 168 atoms, with no surface and no hydrogen of their own. A learned potential cooled each from a melt, at 270 K/ps from 1,900 to 700 K, at no pressure. r²SCAN relaxed the cells to zero pressure, though a cube keeps a shear stress of about 1 GPa, and aged them: it put a vacancy (neutral, and +2) or a proton at each O, or a hydride beside each metal atom, relaxed, undid that and relaxed again, and kept any form that was over 0.04 eV lower with no O–O or metal–metal bond. A wider search can still find lower ones. A sputtered or ALD film isn't made so, and its structure may differ.", "known_errors": "An initial-state shift can have the wrong sign beside a defect: in our first 450 or so defects, r²SCAN's hole added 0.4 to 1.0 eV at a hydroxyl, and took 0.3 to 1.0 eV from a metal with trapped electrons, 0.2 ± 0.1 from a hydride's metal and 0.1 ± 0.2 from an O beside a vacancy. Beside a charged defect that was alone, with no free carriers, the shifts would be roughly 0.2 eV higher for each positive charge and lower for each negative one, which can be 100% of them, and that isn't added. The few drawn atoms leave the zero of the shifts with a hole unsure by about 0.04 eV, or 8% of a shift of 0.5 eV. In five defects' cells, a cutoff of 600 eV or four k-points moved r²SCAN's shifts by at most 0.01 eV, or 2% of their mean size. Between gases, such shifts were within about 5% of those of PySCF with all electrons, though each metal had only two or three gases. No larger cell was tried, and no second code has repeated a film.", "lab_check": "Against hydroxyls' measured O 1s shifts in eight crystalline hydroxides and oxyhydroxides, r²SCAN's were 14% (0.16 eV) off on average, mostly too small, which passes our bar of 25%. LAK's and HSE06's were 12% off. In amorphous InGaZnO₄, ZnGa₂O₄ and ZnAl₂O₄, seven separations of O 1s from a metal's line, less the same in that metal's own oxide, were 92% (0.23 eV) off in r²SCAN, which misses that bar, though the sources themselves scatter by 0.1 to 0.3 eV. The shifts of metal–metal bonds in GaSe and InSe had the right sign and were 33% too small, but are too few for a test. No shift at a vacancy or a hydride was checked.", "series": "XPS shifts: pairs of H in oxygen vacancies in amorphous InGaZnO₄ (cooled at 270 K/ps)", "cell": {"name": "cell 1, site 118", "atoms_with_no_defect": "In24 Ga24 Zn24 O96", "side_Å": 13.06, "film's_density_g/cm³": 5.75}, "charge": "0", "hydrogen_is": "two H on metals", "metals_about_the_vacant_site_in_the_perfect_film": "In2GaZn", "atoms_within_4_Å_of_the_defect_or_described_below,_by_their_numbers_in_this_cell,_xyz_in_Å": "the vacant site: 0.09 -0.05 0.12; H 167: 0.00 0.00 0.00; H 168: -0.09 -0.13 5.17; Ga 39: -0.90 0.39 -1.31; In 23: 0.25 1.60 4.85; In 17: -0.63 1.02 1.87; In 9: -0.13 -2.28 0.69; Zn 55: 2.43 -0.13 0.08; O 129: -1.19 -1.04 2.10; O 109: 1.91 0.08 -1.76; In 11: -0.22 -2.32 -6.38; O 83: 1.99 -1.75 1.05; O 121: -0.93 2.54 0.45; O 74: -1.19 -2.59 4.70; O 138: 0.02 1.63 -5.76; O 131: -2.63 0.48 -0.71; O 85: -0.90 -0.93 -2.62; O 127: -1.49 1.93 3.54; O 76: 2.32 1.53 5.75; O 110: 1.15 1.32 2.84; O 144: 0.75 -2.69 -1.24; Ga 36: 1.78 0.78 -5.65; O 107: 0.84 -0.71 -4.97; O 119: -1.95 -1.41 -5.67; O 159: -0.72 1.65 -2.66; Ga 29: -2.26 -1.81 3.43; O 125: -1.98 -2.74 -0.28; O 134: 3.08 1.58 0.67; O 124: 1.76 -2.83 6.44; In 18: -1.08 0.22 -4.53; In 10: 1.20 -1.54 -3.01; O 152: 3.21 -1.41 4.27; Ga 37: 2.25 1.80 -2.35; O 123: 0.10 3.69 5.13; In 13: -3.07 2.35 0.19; O 87: 1.30 3.25 -1.70; O 112: -3.74 -0.75 3.93; Zn 71: 2.56 -3.00 -0.57", "atoms": [{"line": "O 1s of atom 129", "is": "the most changed O within 4 Å", "neighbours_(and_how_many_O_each_metal_has)": "Ga at 1.87 Å (4 O), In at 2.15 Å (4 O), In at 2.15 Å (5 O)", "from_the_defect_Å": 2.56, "in_the_perfect_film": "Ga at 1.82 Å (4 O), In at 2.15 Å (5 O), In at 2.18 Å (6 O)", "moved_from_there_Å": 0.15, "initial-state_shift_in_r²SCAN_eV": 0.61, "of_which_the_change_from_the_perfect_film_eV": 0.57, "shift_with_the_hole_eV": {"r²SCAN": 0.47, "LAK": 0.49, "HSE06": 0.5}}, {"line": "Ga 2p of atom 39", "is": "the nearest metal to an H on metal", "neighbours": "O at 1.83, 1.85 and 1.86 Å; H at 1.64 Å; nearest metal Zn at 2.83 Å", "from_the_defect_Å": 1.64, "in_the_perfect_film": "O at 1.83, 1.83, 1.86 and 1.86 Å; nearest metal Zn at 2.89 Å", "moved_from_there_Å": 0.06, "initial-state_shift_in_r²SCAN_eV": 0.31, "of_which_the_change_from_the_perfect_film_eV": 0.45, "shift_with_the_hole_eV": {"r²SCAN": 0.08, "LAK": 0.13, "HSE06": 0.06}}, {"line": "In 3d of atom 23", "is": "the nearest metal to an H on metal", "neighbours": "O at 2.12, 2.21, 2.22, 2.25 and 2.46 Å; H at 1.79 Å; nearest metal Ga at 3.09 Å", "from_the_defect_Å": 1.79, "in_the_perfect_film": "O at 2.05, 2.11, 2.11, 2.15 and 2.24 Å; nearest metal Ga at 3.01 Å", "moved_from_there_Å": 0.82, "initial-state_shift_in_r²SCAN_eV": -0.34, "of_which_the_change_from_the_perfect_film_eV": -0.24, "shift_with_the_hole_eV": {"r²SCAN": -0.48, "LAK": -0.5, "HSE06": -0.54}}], "other_atoms_within_4_Å": {"columns": "the atom (and its neighbours), its distance from the defect in Å, its initial-state shift in r²SCAN, and the change in that from the perfect film, in eV", "rows": ["In 17 (4 O and 1 H, was 5 O) 2.17 0.40 0.44", "In 9 (5 O and 1 H, was 6 O) 2.31 0.60 0.50", "Zn 55 (3 O, was 4 O) 2.34 0.93 0.88", "O 109 (InGaZn) 2.60 0.24 0.33", "In 11 (6 O) 2.67 0.05 0.06", "O 83 (InZn3) 2.71 0.78 0.51", "O 121 (In3) 2.74 -0.11 0.29", "O 74 (InGa2) 2.74 -0.30 0.12", "O 138 (In3Ga, was In2Ga) 2.76 -0.38 -0.07", "O 131 (InGaZn) 2.76 -0.33 -0.05", "O 85 (In3Ga) 2.92 0.01 0.05", "O 127 (In2Ga) 2.98 -0.35 -0.28", "O 76 (In3Ga) 2.98 -0.27 -0.48", "O 110 (In2Ga) 3.01 -0.27 0.00", "O 144 (In3Zn) 3.04 -0.16 0.23", "Ga 36 (5 O) 3.06 -0.36 -0.08", "O 107 (In3Ga) 3.13 -0.02 -0.04", "O 119 (In3) 3.17 -0.52 0.06", "O 159 (InGa2) 3.21 0.09 0.00", "Ga 29 (4 O) 3.25 0.36 0.32", "O 125 (In2GaZn) 3.39 0.07 0.15", "O 134 (Ga2Zn) 3.44 0.24 -0.04", "O 124 (InGaZn) 3.52 -0.42 0.02", "In 18 (6 O) 3.53 -0.24 0.01", "In 10 (6 O) 3.59 -0.10 0.08", "O 152 (InGaZn) 3.65 -0.51 -0.17", "Ga 37 (4 O) 3.72 -0.07 0.01", "O 123 (In3) 3.82 -0.61 -0.01", "In 13 (5 O) 3.87 -0.08 -0.01", "O 87 (Ga2Zn) 3.89 0.15 -0.04", "O 112 (InGa2) 3.91 0.74 0.10", "Zn 71 (4 O) 3.91 0.09 0.31"]}, "initial-state_shifts_in_r²SCAN_of_the_cell's_95_O": {"mean_change_from_the_perfect_film_of_the_22_within_4_Å_eV": 0.06, "greatest_eV": {"here": 0.81, "at_the_same_sites_in_the_perfect_film": 0.82}, "number_over_+0.8_eV": {"here": 1, "at_the_same_sites_in_the_perfect_film": 1}}, "mean_seconds_for_one_hole_on_16_vCPUs,_with_the_last_two_starting_from_r²SCAN's_orbitals": {"the start in PBEsol": 339, "r²SCAN": 567, "LAK": 580, "HSE06": 2990}, "run_times": ["r²SCAN ground state, with core levels and field gradients, in VASP, 2 runs (168 to 169 atoms): 512 to 793 s each on 16 vCPUs (AMD EPYC, Intel Xeon).", "single points with a core hole in r²SCAN, then LAK, then HSE06, in VASP, 3 runs (169 atoms): 4,125 to 4,793 s each on 16 vCPUs (AMD EPYC, Intel Xeon).", "LAK ground state, with core levels and field gradients, in VASP (169 atoms): 737 s on 16 vCPUs (AMD EPYC).", "HSE06 ground state, with core levels and field gradients, in VASP (169 atoms): 2,814 s on 16 vCPUs (Intel Xeon)."]}